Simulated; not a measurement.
{"formula": "SrZrPd2Sb2", "space_group": "P-3m1", "property": "optical response and colour of a metal", "method": {"name": "r²SCAN", "program": "dft", "known_error": "In our tests on 21 metals, its reflectance near 633 nm missed the measured one by 4 percentage points in the median, but by 19 to 28 in copper, TiN and AuAl₂, and in an earlier test by 38 in VN."}, "notes": ["The spectrum is that of independent particles, without local fields or spin–orbit coupling. The free electrons' damping isn't calculated, but taken as 0.1 eV. The transitions between bands are smeared by 0.1 eV, and their lifetimes, which would smooth peaks and dips, are left out.", "A reflectance is a flat surface's at normal incidence, and the colour is that of its mirror reflection in daylight. They and ε are means over polarisations. The film is free-standing and has that mean ε, and the sunlight is AM1.5G. The sphere is far smaller than the wavelength, and a value for a range is a mean over photon energy. The dip is the lowest clear local minimum from 390 to 750 nm, and its place is only rough.", "The lowest plasmon is taken as the first energy at which ε₁ rises through zero with an ε₂ under 2, or under 5 if that zero is sharp. The strongest peak of energy loss can lie far higher. Over 8 eV ε₁ often grazes zero, so the plasmon can be many eV wide, and another zero could have counted. Its energy hasn't been tested against measurement."], "values": {"unscreened_plasma_energy_of_free_electrons_eV": 2.36, "least_unscreened_plasma_energy_over_polarisations_eV": 1.17, "polarisation_of_plasmon_and_onset": "across c", "lowest_plasmon_eV": 13.65, "interband_onset_eV": null, "reflectance_percent": {"450 nm": 40, "550 nm": 41, "633 nm": 47, "650 nm": 46}, "permittivity_at_633_nm": {"ε1": 12, "ε2": 18}, "dip_in_reflectance": {"wavelength_nm": 430, "reflectance_percent": 40}, "interband_ε2": {"0.5 eV": 19, "0.75 eV": 11, "1 eV": 4.9, "1.25 eV": 5.2, "1.5 eV": 11, "2 eV": 18, "3 eV": 14, "5 eV": 9.6}, "colour_CIELAB": {"L*": 71, "a*": 4, "b*": 3, "C*": 5}, "sunlight_absorbed_by_an_opaque_piece_percent": 58, "daylight_through_a_10_nm_film_percent": 31, "width_of_hyperbolic_range_eV": 0.0, "absorption_of_a_small_sphere_in_water_um2_per_um3": {"400 to 700 nm": 11, "700 to 1350 nm": 4.2}, "mean_interband_ε2_from_800_to_2500_nm": 9.0}, "structure": {"cell": {"a": 4.553, "c": 7.91}, "sites": [["Sr", "1a", 0, 0, 0], ["Zr", "1b", 0, 0, 0.5], ["Pd", "2d", "1/3", "2/3", 0.3523], ["Sb", "2d", "1/3", "2/3", 0.7318]], "relaxed_in": "r²SCAN", "starting_structure": "a calculated one from the Alexandria database"}, "ground_state": {"method": "r²SCAN", "program": "dft", "energy_above_hull_meV_per_atom": 8, "magnetic_order": "none"}, "notes_on_the_results": {"notes": ["The free electrons' plasma energy is 2.36 eV (2.8 across c and 1.2 along c). The plasmon is given for light polarised across c, where the crystal conducts best. That polarisation's ε₁ first rises through zero at 0.93 eV, but with an ε₂ of 6.6 that is too damped to count as a plasmon. The lowest zero that is sharp, or has little loss, is the plasmon at 13.65 eV.", "Up to 8 eV, the mean ε₂ of the transitions between bands has local peaks of 18 at 2.0 eV and 18 at 3.2 eV. For light polarised across c, the ε₂ of the transitions between bands is already over 1 at 0.3 eV, the lowest energy that is looked at, so no onset is given. A clear window, in which it stays under 1 just above the plasmon, is looked for only where the plasmon lies under 5 eV.", "Between 0.5 and 5 eV, a small sphere of it in water absorbs with its most prominent peak at 0.90 eV, where its cross-section for each volume is 9.1 μm² per μm³ and ε is −1.5 + 7.3i for the polarisation that absorbs most. By 5 eV that cross-section has risen further, to 49. The sphere's plasmon needs ε₁ near −3.5 and a small ε₂.", "From 5.91 eV to 6.79 eV, ε₁ is negative for one polarisation and positive for another, and that is the widest of several such stretches. But to count as hyperbolic it has to be larger in size than ε₂ in both, and no such range is 0.05 eV wide. Within that stretch it comes nearest at 6.52 eV, where ε is −0.99 + 5.1i across c and 0.95 + 5.8i along c."]}, "run_times": {"this_property": ["r²SCAN single point with independent-particle optics (6 atoms, 450 k-points, 106 bands, k·p interpolation between the k-points): 56 s on 4 vCPUs (AMD EPYC)."]}}